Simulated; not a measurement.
{"series": "Loss of an alkene from OiPr in Hf(OiPr)3Z, in the gas", "what_changes": "the ligand Z, which stays", "about": "These values are gathered from the members' own records, and the series may have further members that aren't given here. A pair of members is compared in the methods that have both. The methods disagree on it if two put it in opposite orders, each by more than any stated margin, and it's otherwise too close to tell if one is within that margin. Signs are counted likewise. A percentage is null where the mean size is within the margin. Agreement between methods doesn't show that they're right.", "quantities": [{"quantity": "the reaction's enthalpy at 298 K, in kJ/mol", "methods_and_checks": ["Single points, in Gaussian bases, on PBE0-D3(BJ) structures, with shared vibrational and spin–orbit terms. CCSD(T) is in a triple-zeta basis, with MP2's correction to quadruple zeta. A member may never have been made. The check that follows covers only the members that are marked as within it. On 16 measured enthalpies of reductive elimination (of H2, CH4, SiH4 or a halogen, mostly from groups 13 and 14), ωB97M-V is off by a mean of 11 kJ/mol (3.7%), and passes the marks that were set beforehand."], "members": [{"member": "HfCp(OiPr)3 (Z = Cp)", "ωB97M-V": 70.5, "PBE0-D3(BJ)": 79.9, "r²SCAN-D4": 74.3, "ωB97M(2)": 74.9}, {"member": "Hf(MeCp)(OiPr)3 (Z = MeCp, methylcyclopentadienyl)", "ωB97M-V": 70.8, "PBE0-D3(BJ)": 80.0, "r²SCAN-D4": 73.8, "ωB97M(2)": 74.8}, {"member": "Hf(OiPr)4 (Z = OiPr, isopropoxo)", "ωB97M-V": 66.9, "PBE0-D3(BJ)": 76.8, "r²SCAN-D4": 71.7, "ωB97M(2)": 71.7}], "agreement": {"margin": 4.0, "all methods": {"on_each_member's_sign": {"agree": 3, "disagree": 0}, "on_each_pair's_order": {"agree": 0, "disagree": 0, "too_close_to_tell": 3}}, "PBE0-D3(BJ) against ωB97M-V": {"on_each_member's_sign": {"agree": 3, "disagree": 0}, "on_each_pair's_order": {"agree": 0, "disagree": 0, "too_close_to_tell": 3}, "mean_difference": 9.5, "mean_absolute_difference_as_percent_of_the_mean_size": 13.7, "mean_absolute_difference_in_changes_between_members_as_percent_of_their_mean_size": null}, "r²SCAN-D4 against ωB97M-V": {"on_each_member's_sign": {"agree": 3, "disagree": 0}, "on_each_pair's_order": {"agree": 0, "disagree": 0, "too_close_to_tell": 3}, "mean_difference": 3.87, "mean_absolute_difference_as_percent_of_the_mean_size": 5.6, "mean_absolute_difference_in_changes_between_members_as_percent_of_their_mean_size": null}, "ωB97M(2) against ωB97M-V": {"on_each_member's_sign": {"agree": 3, "disagree": 0}, "on_each_pair's_order": {"agree": 0, "disagree": 0, "too_close_to_tell": 3}, "mean_difference": 4.4, "mean_absolute_difference_as_percent_of_the_mean_size": 6.3, "mean_absolute_difference_in_changes_between_members_as_percent_of_their_mean_size": null}}}, {"quantity": "the saddle point's enthalpy over the separate reactants at 298 K, in kJ/mol", "methods_and_checks": ["Single points, in Gaussian bases, on PBE0-D3(BJ) structures, with shared vibrational and spin–orbit terms. CCSD(T) is in a triple-zeta basis, with MP2's correction to quadruple zeta. A member may never have been made. The check that follows covers only the members that are marked as within it. A check on 9 measured activation energies (of β-hydride elimination from alkyls of B, Al and Ga, and of the decay of SiH4, Si2H6 and GeH4) missed its marks, as only 5 gave a saddle in PBE0. With ωB97M-V added for such saddles, 9 of the same cases give one, and ωB97M-V is off by a mean of 10 kJ/mol (6.3%), and most on Si2H6, whose saddle lies under its products. Its changes between like molecules are 83% off, and too few are clear for a verdict."], "members": [{"member": "HfCp(OiPr)3 (Z = Cp)", "ωB97M-V": 263.3, "PBE0-D3(BJ)": 258.1, "r²SCAN-D4": 241.1, "ωB97M(2)": 261.7}, {"member": "Hf(MeCp)(OiPr)3 (Z = MeCp, methylcyclopentadienyl)", "ωB97M-V": 263.0, "PBE0-D3(BJ)": 257.3, "r²SCAN-D4": 239.4, "ωB97M(2)": 260.6}, {"member": "Hf(OiPr)4 (Z = OiPr, isopropoxo)", "ωB97M-V": 267.3, "PBE0-D3(BJ)": 261.9, "r²SCAN-D4": 244.4, "ωB97M(2)": 266.7}], "agreement": {"margin": 4.0, "all methods": {"on_each_member's_sign": {"agree": 3, "disagree": 0}, "on_each_pair's_order": {"agree": 1, "disagree": 0, "too_close_to_tell": 2}}, "PBE0-D3(BJ) against ωB97M-V": {"on_each_member's_sign": {"agree": 3, "disagree": 0}, "on_each_pair's_order": {"agree": 1, "disagree": 0, "too_close_to_tell": 2}, "mean_difference": -5.43, "mean_absolute_difference_as_percent_of_the_mean_size": 2.1, "mean_absolute_difference_in_changes_between_members_as_percent_of_their_mean_size": null}, "r²SCAN-D4 against ωB97M-V": {"on_each_member's_sign": {"agree": 3, "disagree": 0}, "on_each_pair's_order": {"agree": 1, "disagree": 0, "too_close_to_tell": 2}, "mean_difference": -22.9, "mean_absolute_difference_as_percent_of_the_mean_size": 8.7, "mean_absolute_difference_in_changes_between_members_as_percent_of_their_mean_size": null}, "ωB97M(2) against ωB97M-V": {"on_each_member's_sign": {"agree": 3, "disagree": 0}, "on_each_pair's_order": {"agree": 1, "disagree": 0, "too_close_to_tell": 2}, "mean_difference": -1.53, "mean_absolute_difference_as_percent_of_the_mean_size": 0.6, "mean_absolute_difference_in_changes_between_members_as_percent_of_their_mean_size": null}}}]}